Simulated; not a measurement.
{"material": "amorphous In₆₈Ge₁₉Zn₁₃ oxide", "nominal_atomic_percent": {"Ge": 7.51, "In": 26.88, "O": 60.47, "Zn": 5.14}, "how_its_cells_were_made": "The learned potential PET-MAD-S 1.6 cooled 6 melts of about 98 atoms (starting temperature 3000 to 3500 K) at 67 to 77 K/ps, with its pressure corrected to DFT's, to 45% of their starting temperature, and then to 300 K in a few ps. VASP, in r²SCAN+rVV10 without spin, then relaxed each glass's atoms and volume at 0 K. Springs kept the hot anions from pairing. So fast a quench leaves more disorder than a real glass has, and the composition may really crystallise or unmix.", "cell": "Number 1 of 6. One cell's values scatter about the glass's.", "atoms_in_the_cell": {"Ge": 7, "In": 26, "O": 58, "Zn": 5}, "structure": {"method": "A learned potential's quench, last relaxed in r²SCAN+rVV10 by our DFT code.", "cubic_cell_side_angstrom": 10.812, "positions_angstrom": {"Ge": [[9.36, 0.73, 7.14], [9.68, 6.98, 9.19], [3.99, 5.58, 10.06], [10.25, 9.38, 3.16], [6.7, 6.83, 3.64], [1.12, 5.66, 6.09], [0.8, 1.69, 10.32]], "In": [[1.53, 2.67, 7.05], [4.33, 8.91, 10.27], [0.93, 4.59, 3.15], [6.44, 5.94, 7.48], [4.69, 4.37, 2.43], [5.33, 1.3, 7.52], [0.89, 4.77, 9.85], [8.89, 3.13, 2.2], [3.65, 2.28, 10.41], [1.38, 9.86, 5.83], [6.99, 6.26, 0.04], [1.54, 7.57, 0.85], [9.11, 8.34, 6.17], [7.22, 9.58, 1.53], [6.75, 3.2, 10.63], [4.48, 9.49, 3.28], [6.98, 9.14, 8.57], [1.02, 9.69, 9.06], [3.61, 1.53, 4.9], [4.29, 8.99, 6.76], [8.83, 3.61, 8.08], [7.52, 0.52, 4.78], [2.14, 10.59, 1.76], [2.92, 7.01, 4.07], [9.42, 6.33, 1.74], [6.6, 3.66, 5.05]], "O": [[10.41, 6.5, 6.52], [5.13, 7.57, 3.86], [7.52, 2.36, 3.56], [5.42, 5.09, 5.92], [7.97, 1.81, 0.77], [2.81, 6.27, 6.1], [0.58, 5.68, 0.99], [8.51, 7.64, 8.06], [2.0, 1.67, 8.99], [2.05, 1.64, 0.78], [8.0, 7.13, 4.79], [6.05, 7.95, 6.98], [7.79, 9.85, 10.38], [3.11, 8.96, 4.96], [8.84, 7.17, 10.71], [3.65, 2.67, 6.75], [10.59, 3.06, 10.36], [5.1, 2.68, 1.16], [3.15, 7.07, 10.38], [4.57, 5.43, 8.47], [10.69, 0.2, 10.31], [2.86, 4.26, 10.41], [9.48, 0.95, 5.35], [9.53, 5.0, 3.31], [5.04, 10.11, 8.61], [2.31, 9.57, 10.73], [2.63, 8.46, 2.39], [5.94, 7.62, 9.75], [0.93, 6.37, 4.28], [5.36, 2.25, 9.32], [0.42, 7.72, 9.55], [8.02, 10.12, 6.73], [2.38, 9.3, 7.57], [0.51, 10.74, 2.99], [6.24, 10.65, 3.3], [6.46, 5.13, 3.34], [1.01, 3.99, 5.33], [10.59, 8.94, 4.84], [7.37, 7.41, 2.06], [9.9, 5.27, 8.97], [4.76, 0.08, 5.91], [7.22, 4.66, 9.1], [3.56, 0.55, 3.03], [4.84, 2.88, 3.94], [5.14, 9.53, 1.22], [0.08, 2.73, 2.71], [10.57, 10.2, 7.41], [8.28, 1.4, 8.46], [5.2, 5.27, 0.5], [8.62, 9.94, 3.08], [8.04, 4.63, 0.95], [8.1, 4.62, 6.39], [10.54, 8.16, 1.95], [2.94, 5.28, 2.8], [1.54, 4.71, 7.78], [10.35, 2.28, 7.47], [1.6, 1.11, 5.46], [6.81, 1.93, 6.22]], "Zn": [[0.12, 1.57, 4.2], [9.26, 5.53, 5.14], [8.75, 0.68, 10.24], [5.74, 1.58, 2.62], [3.77, 4.68, 6.82]]}}, "density": {"method": "The volume that VASP's r²SCAN+rVV10 gave after the learned potential's quench.", "known_error": "It was 4% from the measured density (root mean square) in 45 oxide glasses and dense films.", "g_per_cm3": 6.24}, "thermal_conductivity": {"method": "Calculated by the harmonic theory of Allen and Feldman, in r²SCAN+rVV10 without spin, by our plane-wave PAW DFT code. That relaxed the cell's atoms again at its volume, to 0.003 eV/Å, and found its force constants by perturbation theory, at 500 eV and Γ. They were interpolated to 4×4×4 wavevectors, with the long-ranged forces of the Born charges. A mode's diffusivity sums its couplings to the others by the heat flux, and we gave that sum's delta function a Gaussian's standard deviation of 1 meV, which is four spacings of the lower half of the modes. The modes have Bose–Einstein statistics, and the structure is frozen at every temperature. Anharmonicity, the long free paths of sound waves, any electrons' heat and a film's interfaces are left out.", "known_error": "It usually reads low, and it failed its check on films. For about 55 bulk oxide glasses at room temperature, it gave a median 0.8 of the measured value, and 0.65 to 1.1 for eight in ten. About a quarter of those were measured as diffusivities, which we multiplied by our own heat capacities. For 19 oxide and nitride films the median was 0.8 too, but that range was 0.5 to 1.6, and it predicted the changes between one laboratory's films no better than assuming none. In–Zn and In–Ga–Zn oxides read 0.45 to 0.75, and no oxide of Hf or Zr could be checked. Other temperatures are nearly unchecked, and the cold values can be much lower still, as Si₃N₄'s was at 100 K.", "at_300_k_w_per_m_k": 0.687, "along_x_y_and_z_at_300_k_w_per_m_k": [0.727, 0.625, 0.709], "by_temperature_w_per_m_k": {"100 K": 0.407, "150 K": 0.522, "200 K": 0.599, "250 K": 0.651, "300 K": 0.687, "400 K": 0.731, "500 K": 0.754, "600 K": 0.768}}, "dielectric_response": {"method": "Perturbation theory in r²SCAN+rVV10 by our DFT code, on a shifted 2×2×2 mesh, with the ions' part from the harmonic modes at Γ. One soft mode can dominate that part in a cell.", "known_error": "These weren't themselves checked against measurements. In 356 oxide cells both constants were a median 2% above those of a method in VASP, whose static constant erred by about 25% against measured oxides. That one was 1.6 to 1.8 times too high for five of nine films with much La or Zr, and only 0.4 to 0.6 of the four highest measured constants, those of Nb₂O₅, SrTa₂O₆, LaLuO₃ and a bismuth borate.", "electronic_dielectric_constant": 4.19, "static_dielectric_constant": 13.4, "mean_born_charges_e": {"Ge": 3.4, "In": 3.26, "O": -2.06, "Zn": 2.17}}, "run_times": ["r²SCAN+rVV10 relaxation, perturbation theory with a field and Allen–Feldman sums in our DFT code (96 atoms): 673 s on 16 vCPUs (AMD EPYC)."]}